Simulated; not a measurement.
{"formula": "Ba2RhTiO6", "space_group": "Fm-3m", "property": "magnetic ordering temperature, exchange couplings and magnons", "method": {"name": "r²SCAN linear response, with a classical Monte Carlo", "program": "The DFT code and UppASD 6.0.2"}, "notes": ["These values belong to the calculated collinear order, which may well not be the real one, and another order would have others.", "The spins are turned slightly, with all the electrons free to relax, and the energy is mapped on E = −Σ J e·e over pairs of unit vectors, so a positive J favours parallel spins.", "The Curie–Weiss temperature is much rougher than an ordering temperature, and can have the wrong sign where couplings compete.", "A coupling's neighbours are the number of such pairs that an atom of its first site has, on average.", "The remaining notes are on the crystal's structure and ground state.", "Without a U, r²SCAN can turn an insulating oxide or halide with moments into a metal.", "r²SCAN can give a metal moments that are too large, or that the real one lacks, and can choose the wrong order."], "caution": "Some of these results are doubtful; see the notes after them.", "structure": {"cell": {"a": 7.989}, "sites": [["Ba", "8c", 0.25, 0.25, 0.25], ["Rh", "4a", 0, 0, 0], ["Ti", "4b", 0.5, 0.5, 0.5], ["O", "24e", 0.2526, 0, 0]], "relaxed_in": "r²SCAN", "starting_structure": "a calculated one from the Alexandria database"}, "values": {"curie_temperature_K": 218, "mean_field_temperature_K": 292, "curie_weiss_temperature_K": 292, "model_keeps_the_order": true, "magnon_bandwidth_meV": 212, "spin_wave_stiffness_meV_Å2": 571, "exchange_stiffness_pJ_per_m": 1.8, "mean_spins_with_what_they_induce_μB": {"Rh": 1.0}, "chief_couplings": [{"pair": "Rh–Rh", "distance_Å": 5.65, "neighbours": 12, "J_meV": 6.96}, {"pair": "Rh–Rh", "distance_Å": 7.99, "neighbours": 6, "J_meV": 0.81}, {"pair": "Rh–Rh", "distance_Å": 9.78, "neighbours": 24, "J_meV": -0.53}]}, "ground_state": {"method": "r²SCAN", "program": "dft", "energy_above_hull_meV_per_atom": 12, "magnetic_order": "ferromagnetic"}, "notes_on_the_results": {"notes": ["An oxide or a halide without a gap is often a false metal, whose couplings can be far from the real crystal's.", "In this calculation it is a metal.", "All of one atom's couplings add up to: Rh +75.5 meV. The model fades them out between 12 and 24 Å, and each sum is of the faded ones, though the chief couplings are given whole.", "In the model this order is stable against every small turn, so no spiral, canting or other order lies lower.", "Moments this small change their size as they turn, which the model leaves out, so the temperatures may be wrong by a factor of two or more.", "The magnons are from linear spin-wave theory without anisotropy. The higher magnons would be broadened by the electrons' spin flips. The model holds these small moments at a fixed size, so its magnons may be far off.", "The response is on a k-mesh of 729 points, with a smearing of 0.1 eV.", "A metal's distant couplings converge slowly. In our test on 142 metals of up to 16 atoms, by the force theorem, a k-mesh 1.5 times as fine, with the couplings faded out by 36 Å, changed the mean-field temperature by a median 1%. It changed those stiffnesses and magnon speeds that we would give as values by a median 3%, and one in ten by over 14%, and it reversed the order's stability against small turns in 9 of the metals.", "The remaining notes are on the crystal's structure and ground state.", "The Rh ions lie on a symmetry axis and, by a rough count from the net moment, may have their d level partly filled. Uniform strains that split it led to no clearly lower state, but no run started from a Jahn–Teller distortion that alternates from ion to ion. So r²SCAN could have missed a gap that needs such a distortion, or an order of the orbitals or charges.", "The ground state leaves out spin–orbit coupling, which is strong on Rh, and can change or remove the moments, and with them the order and any gap."]}, "run_times": {"this_property": ["r²SCAN single point (10 atoms, 5×5×5 k-mesh, spin-polarised, light settings): 12 s on 4 vCPUs (Intel Xeon).", "r²SCAN single point with exchange couplings (10 atoms, 9×9×9 k-mesh, spin-polarised): 4.4 min on 4 vCPUs (Intel Xeon).", "UppASD, classical Heisenberg Monte Carlo temperature scan with the model's ground state and spin waves (1 spin and 229 couplings per cell, supercells of some thousands of spins): 3.4 min on 2 vCPUs (AMD EPYC).", "Together these used 25 vCPU-minutes."]}}